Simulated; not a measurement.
{"series": "Loss of H from SiHₙ(SiH3)₄₋ₙ as a radical, in the gas", "what_changes": "the number of H ligands, n", "about": "These values are gathered from the members' own records, and the series may have further members that aren't given here. A pair of members is compared in the methods that have both. The methods disagree on it if two put it in opposite orders, each by more than any stated margin, and it's otherwise too close to tell if one is within that margin. Signs are counted likewise. A percentage is null where the mean size is within the margin. Agreement between methods doesn't show that they're right.", "quantities": [{"quantity": "the reaction's enthalpy at 298 K, in kJ/mol", "methods_and_checks": ["Single points, in Gaussian bases, on PBE0-D3(BJ) structures, with shared vibrational and spin–orbit terms. CCSD(T) is in a triple-zeta basis, with MP2's correction to quadruple zeta. A member may never have been made. The check that follows covers only the members that are marked as within it. On 36 measured main-group bond enthalpies (nearly all to H, halogens or alkyls, and none of them to Ga or In), ωB97M-V is off by a mean of 10 kJ/mol (3.1%), and passes the marks that were set beforehand."], "members": [{"member": "SiH2(SiH3)2", "note": "It's within the check.", "ωB97M-V": 363.5, "PBE0-D3(BJ)": 343.6, "r²SCAN-D4": 343.6, "ωB97M(2)": 363.9, "CCSD(T)": 361.0}, {"member": "SiH3(SiH3)", "note": "It's within the check.", "ωB97M-V": 374.2, "PBE0-D3(BJ)": 353.7, "r²SCAN-D4": 354.0, "ωB97M(2)": 374.3, "CCSD(T)": 371.6}, {"member": "SiH4", "note": "It's within the check.", "ωB97M-V": 386.8, "PBE0-D3(BJ)": 365.3, "r²SCAN-D4": 366.0, "ωB97M(2)": 386.2, "CCSD(T)": 383.6}], "agreement": {"margin": 4.0, "all methods": {"on_each_member's_sign": {"agree": 3, "disagree": 0}, "on_each_pair's_order": {"agree": 3, "disagree": 0}}, "PBE0-D3(BJ) against ωB97M-V": {"on_each_member's_sign": {"agree": 3, "disagree": 0}, "on_each_pair's_order": {"agree": 3, "disagree": 0}, "mean_difference": -20.6, "mean_absolute_difference_as_percent_of_the_mean_size": 5.5, "mean_absolute_difference_in_changes_between_members_as_percent_of_their_mean_size": 6.9}, "r²SCAN-D4 against ωB97M-V": {"on_each_member's_sign": {"agree": 3, "disagree": 0}, "on_each_pair's_order": {"agree": 3, "disagree": 0}, "mean_difference": -20.3, "mean_absolute_difference_as_percent_of_the_mean_size": 5.4, "mean_absolute_difference_in_changes_between_members_as_percent_of_their_mean_size": 3.9}, "ωB97M(2) against ωB97M-V": {"on_each_member's_sign": {"agree": 3, "disagree": 0}, "on_each_pair's_order": {"agree": 3, "disagree": 0}, "mean_difference": -0.0333, "mean_absolute_difference_as_percent_of_the_mean_size": 0.1, "mean_absolute_difference_in_changes_between_members_as_percent_of_their_mean_size": 4.3}, "CCSD(T) against ωB97M-V": {"on_each_member's_sign": {"agree": 3, "disagree": 0}, "on_each_pair's_order": {"agree": 3, "disagree": 0}, "mean_difference": -2.77, "mean_absolute_difference_as_percent_of_the_mean_size": 0.7, "mean_absolute_difference_in_changes_between_members_as_percent_of_their_mean_size": 3.0}}}, {"quantity": "the length of the bond that breaks, in Å", "methods_and_checks": ["Relaxed in PBE0-D3(BJ), in the DFT code. On 33 measured gas-phase bond lengths, PBE0-D3(BJ) is off by a mean of 0.009 Å (0.5%), and passes the marks that were set beforehand."], "members": [{"member": "SiH2(SiH3)2", "PBE0-D3(BJ)": 1.489}, {"member": "SiH3(SiH3)", "PBE0-D3(BJ)": 1.487}, {"member": "SiH4", "PBE0-D3(BJ)": 1.484}]}]}